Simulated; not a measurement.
{"formula": "Bi25MnO40", "space_group": "C2", "property": "orbital make-up of the electronic states", "method": {"name": "r²SCAN+U (U = 1.7 eV on Mn), with Löwdin's projections of the states", "program": "our DFT code", "known_error": "In our tests on eleven compounds of Cr to Ni, VASP's U, which acts on other orbitals than our DFT code's, gave the d states 1 to 9 points more of the valence edge, in one made the lowest empty state another band's, and moved the d states' centre up by up to 0.4 eV and the anion's p down by up to 0.6 in the five where those were compared, while another choice of orbitals often changes a share by 10 to 60% of itself."}, "notes": ["Our DFT code projects the states on free atoms' orbitals, made orthogonal by Löwdin's method, and our own script averages over energy, so counts and shares are approximate.", "A shell's centre is the mean energy of the middle 80% of its filled states, over all its element's atoms, and its marks are the means around their 10% and 90% points. Its count includes its share of the bonds, so a formally empty shell has one too.", "What a shell has below the lowest energy that is counted, as in the 2s bands of N, O and F, is left out, so its count can be short.", "Energies are from the valence-band top, and states are counted down to −12 eV, or −17 for Bi 6s. A shell may have gaps between its marks, so its centre is a mean and needn't be a level. Weight in a distant band can pull a mark far out, and the centre too.", "The U lowers the filled states of the shell that it acts on and raises the empty ones, so these figures depend on its size.", "The shares of the highest filled and the lowest empty state are means over any states that are degenerate with them. Those within 0.3 eV can differ, since a flatter band nearby can outweigh that state.", "The rest of the states lies in shells that aren't named, such as most elements' outer s, or in no orbital, as between the atoms. Most metals' empty p shells aren't projected on, so their neighbours' counts and shares take in part of that weight.", "These states are calculated without spin–orbit coupling, which would split Bi 6p.", "The remaining notes are on the crystal's structure and ground state.", "In our tests on oxides, the gap in r²SCAN with a U missed measured ones by 0.5 eV on average, and was about as often too wide as too narrow.", "r²SCAN+U can choose the wrong magnetic order, or give one to a crystal that really has none."], "caution": "The crystal's structure or ground state is in some doubt; see the notes after the results.", "structure": {"cell": {"a": 14.584, "b": 10.273, "c": 14.553, "beta": 90.07}, "sites": [["Bi", "2a", 0, 0, 0], ["Bi", "4c", 0.0704, -0.006, 0.7525], ["Bi", "4c", 0.0763, 0.494, 0.247], ["Bi", "4c", 0.0764, 0.7955, 0.4008], ["Bi", "4c", 0.0861, 0.31, 0.9045], ["Bi", "4c", 0.0907, 0.6719, 0.9174], ["Bi", "4c", 0.1026, 0.1543, 0.4243], ["Bi", "4c", 0.1474, 0.6509, 0.6718], ["Bi", "4c", 0.1533, 0.1615, 0.1677], ["Bi", "4c", 0.1623, 0.8077, 0.1524], ["Bi", "4c", 0.1739, 0.2971, 0.6536], ["Bi", "4c", 0.245, 0.9781, 0.9338], ["Bi", "4c", 0.2498, 0.9468, 0.5723], ["Mn", "2b", 0, 0.473, 0.5], ["O", "4c", -0.0011, 0.1586, 0.1825], ["O", "4c", 0.0009, 0.3779, 0.405], ["O", "4c", -0.0002, 0.6758, 0.3024], ["O", "4c", -0.002, 0.8617, 0.1136], ["O", "4c", 0.0545, 0.9662, 0.3145], ["O", "4c", 0.0548, 0.4661, 0.8058], ["O", "4c", 0.095, 0.569, 0.5011], ["O", "4c", 0.1236, 0.1102, 0.6351], ["O", "4c", 0.121, 0.616, 0.1327], ["O", "4c", 0.1401, 0.1055, 0.0059], ["O", "4c", 0.1298, 0.352, 0.1299], ["O", "4c", 0.131, 0.838, 0.6174], ["O", "4c", 0.1796, 0.8013, 0.9999], ["O", "4c", 0.18, 0.2273, 0.3167], ["O", "4c", 0.1763, 0.725, 0.8097], ["O", "4c", 0.1823, 0.487, 0.9442], ["O", "4c", 0.1862, 0.7322, 0.3204], ["O", "4c", 0.1919, 0.2428, 0.8215], ["O", "4c", 0.1899, -0.0155, 0.4445], ["O", "4c", 0.201, 0.275, 0.5031]], "relaxed_in": "r²SCAN+U (U = 1.7 eV on Mn)", "starting_structure": "a calculated one from the Materials Project"}, "values": {"filled_shells": {"Bi 6s": {"electrons_per_atom": 1.7, "centre_eV": -8.59, "lower_mark_eV": -10.4, "upper_mark_eV": -1.4}, "Bi 6p": {"electrons_per_atom": 1.4, "centre_eV": -3.77, "lower_mark_eV": -5.4, "upper_mark_eV": -1.6}, "Mn 3d": {"electrons_per_atom": 4.8, "centre_eV": -4.34, "lower_mark_eV": -5.8, "upper_mark_eV": -0.9}, "O 2p": {"electrons_per_atom": 5.0, "centre_eV": -2.82, "lower_mark_eV": -5.9, "upper_mark_eV": -1.0}}, "shares_within_0.3_eV_of_the_valence_band_top_percent": {"O 2p": 70, "Mn 3d": 13, "Bi 6s": 11, "Bi 6p": 5, "the rest": 2}, "shares_within_0.3_eV_of_the_conduction_band_bottom_percent": {"Mn 3d": 44, "O 2p": 38, "Bi 6p": 11, "Bi 6s": 1, "the rest": 7}, "shares_of_the_highest_filled_state_percent": {"O 2p": 75, "Bi 6s": 17, "Bi 6p": 5, "the rest": 3}, "shares_of_the_lowest_empty_state_percent": {"Mn 3d": 45, "O 2p": 37, "Bi 6p": 10, "Bi 6s": 1, "the rest": 7}, "other_spins_edge_below_the_valence_band_top_eV": 0.0, "other_spins_edge_above_the_conduction_band_bottom_eV": 0.19, "top_and_bottom_have_opposite_spins": false}, "ground_state": {"method": "r²SCAN+U", "program": "our DFT code", "energy_above_hull_meV_per_atom": 13, "magnetic_order": "ferromagnetic", "kind_of_order_is_decided_in_this_method": false}, "notes_on_the_results": {"notes": ["The remaining notes are on the crystal's structure and ground state.", "The magnetic order is undecided, since the lowest states are too close to rank with confidence. The spins lie 8.9 Å or more apart and hardly couple, so they would be paramagnetic at all but the lowest temperatures.", "The electrons with a U may settle in several states, and this is the lowest that a search found in this cell."]}, "run_times": {"this_property": ["Our DFT code, r²SCAN+U single point with density of states (66 atoms, 3×3×3 k-mesh, 196-point k-mesh for the density of states, spin-polarised): 35 min on 16 vCPUs (Intel Xeon)."]}}